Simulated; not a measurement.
{"formula": "C10H10Cl4N4Zn", "space_group": "C2/c", "property": "electric field gradients and quadrupole couplings", "method": {"name": "r²SCAN+rVV10", "program": "dft", "known_error": "In our tests on 74 crystals, 83 quadrupole couplings of various elements lay typically 10% from the measured ones, and within 25% four times in five, though small ones can be far off."}, "notes": ["The gradients are for atoms at rest. Vzz is the tensor's principal value of largest size. A coupling is the size of eQVzz/h, for the isotope's tabulated quadrupole moment Q (Stone, IAEA, INDC(NDS)-0833, 2021). A site's number counts its element's sites in the structure's order.", "Our tests had no ²H, and no ¹⁴N in a molecule. Where water or a CH₃, NH₃ or NH₄ group turns, a measured coupling is an average, and can be far smaller.", "The remaining notes are on the crystal's structure and ground state.", "In a crystal of molecules, the gap in r²SCAN+rVV10 was typically 35 to 45% narrower than by G₀W₀ in our tests."], "caution": "Some of these results are doubtful; see the notes after them.", "structure": {"cell": {"a": 10.183, "b": 9.779, "c": 14.569, "beta": 107.35}, "sites": [["Zn", "4e", 0, 0.1771, 0.25], ["C", "8f", 0.088, 0.0312, 0.9046], ["C", "8f", 0.1651, 0.0916, 0.9883], ["C", "8f", 0.1614, 0.4228, 0.5081], ["C", "8f", 0.2052, 0.465, 0.9641], ["C", "8f", 0.2472, 0.3713, 0.592], ["N", "8f", 0.1267, 0.0778, 0.3634], ["N", "8f", 0.1252, 0.4127, 0.8805], ["H", "8f", 0.0421, 0.4672, 0.8433], ["H", "8f", 0.0622, 0.3757, 0.4748], ["H", "8f", 0.1258, 0.178, 0.0185], ["H", "8f", 0.1668, 0.3453, 0.8443], ["H", "8f", 0.2177, 0.2841, 0.6269], ["Cl", "8f", 0.0729, 0.0941, 0.6559], ["Cl", "8f", 0.1382, 0.3116, 0.1915]], "relaxed_in": "r²SCAN+rVV10", "starting_structure": "a measured one from the Crystallography Open Database"}, "values": {"sites": {"Zn": {"Vzz_1e21_V_per_m2": -3.72, "asymmetry": 0.11, "isotope": "67Zn", "quadrupole_coupling_size_MHz": 11.0, "highest_NQR_line_MHz": 3.29}, "C1": {"Vzz_1e21_V_per_m2": -2.69, "asymmetry": 0.5}, "C2": {"Vzz_1e21_V_per_m2": 1.23, "asymmetry": 0.48}, "C3": {"Vzz_1e21_V_per_m2": 1.72, "asymmetry": 0.45}, "C4": {"Vzz_1e21_V_per_m2": 3.42, "asymmetry": 0.79}, "C5": {"Vzz_1e21_V_per_m2": -3.12, "asymmetry": 0.96}, "N1": {"Vzz_1e21_V_per_m2": -4.11, "asymmetry": 0.94, "isotope": "14N", "quadrupole_coupling_size_MHz": 2.03, "highest_NQR_line_MHz": 2.0}, "N2": {"Vzz_1e21_V_per_m2": -8.41, "asymmetry": 0.19, "isotope": "14N", "quadrupole_coupling_size_MHz": 4.16, "highest_NQR_line_MHz": 3.32}, "H1": {"Vzz_1e21_V_per_m2": 3.62, "asymmetry": 0.19, "isotope": "2H", "quadrupole_coupling_size_MHz": 0.25, "highest_NQR_line_MHz": 0.199}, "H2": {"Vzz_1e21_V_per_m2": 2.81, "asymmetry": 0.09, "isotope": "2H", "quadrupole_coupling_size_MHz": 0.195, "highest_NQR_line_MHz": 0.15}, "H3": {"Vzz_1e21_V_per_m2": 2.83, "asymmetry": 0.09, "isotope": "2H", "quadrupole_coupling_size_MHz": 0.196, "highest_NQR_line_MHz": 0.151}, "H4": {"Vzz_1e21_V_per_m2": 3.56, "asymmetry": 0.18, "isotope": "2H", "quadrupole_coupling_size_MHz": 0.246, "highest_NQR_line_MHz": 0.196}, "H5": {"Vzz_1e21_V_per_m2": 2.84, "asymmetry": 0.07, "isotope": "2H", "quadrupole_coupling_size_MHz": 0.196, "highest_NQR_line_MHz": 0.151}, "Cl1": {"Vzz_1e21_V_per_m2": 34.9, "asymmetry": 0.12, "Vzz_axis": "towards a neighbouring C", "isotope": "35Cl", "quadrupole_coupling_size_MHz": 69.0, "highest_NQR_line_MHz": 34.6}, "Cl2": {"Vzz_1e21_V_per_m2": 9.09, "asymmetry": 0.2, "Vzz_axis": "towards a neighbouring Zn", "isotope": "35Cl", "quadrupole_coupling_size_MHz": 18.0, "highest_NQR_line_MHz": 9.04}}}, "ground_state": {"method": "r²SCAN+rVV10", "program": "dft", "energy_above_hull_meV_per_atom": 226, "magnetic_order": "none"}, "notes_on_the_results": {"notes": ["By Löwdin's projections, Cl1's p orbital along the axis of Vzz holds 1.26 electrons, and the two across it 1.93 each on average; Cl2's p orbital along the axis of Vzz holds 1.83 electrons, and the two across it 1.94 each on average. These counts move charge from anions to cations, so they compare only between sites with like neighbours, and to about 0.03 electron. In our tests such counts followed large changes of a gradient, but not always those of about 10%.", "Where the asymmetry is near 1, Vzz's sign and axis say little.", "The remaining notes are on the crystal's structure and ground state.", "Its volume ends 5% smaller than in the measured structure from which it began. The calculation leaves out thermal and zero-point expansion."]}, "run_times": {"this_property": ["r²SCAN+rVV10 single point with electric field gradients (58 atoms, 72 k-points): 27 s on 16 vCPUs (Intel Xeon).", "r²SCAN+rVV10 single point (58 atoms, 72 k-points): 44 s on 16 vCPUs (Intel Xeon).", "Together these used 19 vCPU-minutes."]}}